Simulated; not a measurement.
{"formula": "Sr2CdNpO6", "space_group": "P2_1/c", "property": "magnetic ground state among collinear orders", "method": {"name": "r²SCAN", "program": "dft", "known_error": "On compounds of Ce, Yb and the actinides in our tests, it told rightly whether a magnet has a net moment or is an antiferromagnet in 29 of 41, and gave moments to 30 of 43 that have no magnetic order."}, "notes": ["The moments are spins alone, and a site's is that within a sphere whose radius is about 0.4 of its atom's shortest bond.", "A label such as O1 counts that element's sites, in the structure's order.", "The values with spin–orbit coupling rest on a further run, with no atom moved and the spins started along c. All the others leave it out. A small change in an actinide's spin doesn't show that the coupling matters little.", "A partly filled 5f shell has several states in r²SCAN, and a calculation can end in one that is up to 0.1 eV per atom above the lowest, with another gap and another ranking of the magnetic orders.", "The moments on neptunium are the spins alone, without the orbital moment, which opposes the spin and is usually as large or larger. The real moments on neptunium, and their order, may be quite different, or they may vanish.", "r²SCAN puts the filled 5f levels of neptunium too high and the empty ones too low, so the real gap may be much wider than r²SCAN's, as it was by 1.5 to 2 eV in our tests of three dioxides.", "With spin–orbit coupling a gap in r²SCAN is usually too narrow, so it needn't be nearer the real one than the gap without."], "caution": "Some of these results are doubtful; see the notes after them.", "values": {"magnetic_order": "antiferromagnetic", "kind_of_order_is_decided_in_this_method": true, "net_moment_μB_per_formula_unit": 0.0, "site_moments_μB": {"Np": [1.02, -1.02], "O1": [0.04, -0.04], "O2": [0.04, -0.04], "O3": [0.04, -0.04]}, "with_spin_orbit": {"sizes_of_spin_moments_μB": {"Np": 0.95}}, "without_it_on_the_same_k_points": {"sizes_of_spin_moments_μB": {"Np": 1.02}}, "list_of_orders": [{"order": "spins opposed in all of the Np–Np pairs at 5.88 Å, half at 5.92 Å and all at 6.03 Å", "energy_meV_per_magnetic_atom": -1.0}, {"order": "the ground state's order (spins opposed in none of the Np–Np pairs at 5.88 Å, all at 5.92 Å and none at 6.03 Å)", "energy_meV_per_magnetic_atom": -0.8}, {"order": "spins opposed in none of the Np–Np pairs at 5.88 Å, half at 5.92 Å and all at 6.03 Å", "energy_meV_per_magnetic_atom": -0.8}, {"order": "spins opposed in all of the Np–Np pairs at 5.88 Å, none at 5.92 Å and none at 6.03 Å", "energy_meV_per_magnetic_atom": -0.6}, {"order": "parallel spins", "energy_meV_per_magnetic_atom": 0}]}, "structure": {"cell": {"a": 5.882, "b": 6.033, "c": 10.189, "beta": 124.94}, "sites": [["Sr", "4e", 0.2359, 0.0487, 0.7479], ["Cd", "2a", 0, 0, 0], ["Np", "2d", 0.5, 0, 0.5], ["O", "4e", 0.1708, 0.1899, 0.4542], ["O", "4e", 0.2572, 0.7198, 0.4445], ["O", "4e", 0.3606, 0.0365, 0.2637]], "relaxed_in": "r²SCAN", "starting_structure": "a calculated one from the Alexandria database"}, "ground_state": {"method": "r²SCAN", "program": "dft", "energy_above_hull_meV_per_atom": 0}, "notes_on_the_results": {"notes": ["By their coarse meshes of k-points, the list's energies can be several meV off.", "Spins are parallel out to 5.88 Å, and opposed in all of the Np–Np pairs at 5.92 Å and in all at 5.94 Å. The spins form alternating (001) layers, 4.2 Å apart.", "This is the lowest state found from nine collinear starts. The list's distances and energies, per Np, are from rougher runs with fewer k-points, on the structure relaxed from parallel spins. With the full k-points, and relaxed only where that promised a gain, this state lies 0.8 meV per Np below parallel spins. Relaxing this order promised next to no gain, so its structure is the one to which the parallel start relaxed. The order that is lowest in the list has no final run to set against this one, so the pattern of the opposed spins is in doubt. The list leaves out further states, from −0.6 up."]}}